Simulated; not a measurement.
{"subject": "A step of wet etching: the Ge–Ge bond of GeH(OH)₂–GeH₃, attacked in water by NH₂O⁻, with 3 further water molecules", "context": "The cluster is a free molecule that stands for one site of germanium, with no lattice to hold it. The etchant is met in alkalis with hydroxylamine. Clusters and etchants are crossed systematically, so this needn't be a workable etch, and one step's rate isn't a film's etch rate.", "cluster_smiles": "[OH][GeH:1]([OH])[GeH3:2]", "etchant_smiles": "[O-:3]N", "numbered_atoms": "1 is the centre, 2 leaves it, and 3 or an atom like it attacks. Protons on N, O, S and halogens are free to move, so the names are of the starting forms.", "total_charge": -1, "method": {"search": "A learned potential (OrbMol-v2), with a correction for the solvent that we fitted to DFT, searched at random for the complexes, intermediates and saddles, with protons passing directly or by way of the other molecules. It kept only paths on which the named etchant breaks the named bond, though a water may bind the centre too, and which leave the cluster's other bonds whole. So an attack by another of the molecules, on another bond or on a capping group may be faster. Most of that search ran on a quicker network that we taught to copy the potential, which then refined the lowest. All structures are closed shells, so no path by way of radicals, or of the solid's own electrons and holes, was searched.", "structures_and_vibrations": "B3LYP-D4 in PySCF, in a C-PCM continuum of water with SMD's radii (but at least 2 Å for metals), then converged the lowest candidates, followed each saddle downhill to both its ends by relaxations in short steps, and gave the vibrations, by differences of its forces. Its basis is def2-SVP on H to F, and def2-TZVP on heavier atoms without the main groups' f functions, with diffuse functions on N, chalcogens and halogens. Every structure, vibration and energy here is from DFT or beyond. ", "energies": "Final energies are single points by PySCF, in the def2-TZVPD basis with density fitting, in SMD's continuum of water at 25 °C, with SMD18's radii for Br and I and at least 2 Å for each metal. Elements past Kr have def2's scalar-relativistic core potentials, and there is no other relativity, no spin–orbit coupling and no counterpoise correction. The second continuum is C-PCM, with 1.2 times the van der Waals radii (1.32 Å for H, and at least 2.4 Å for metals) and no surface tensions. The values in a vacuum are on the same structures. There most ions with two or more negative charges don't bind their last electrons, which only the basis holds in. CCSD(T) is a composite estimate of its basis limit in a vacuum, with ωB97M-V's solvation energy added: Hartree–Fock in quadruple zeta, MP2's correlation extrapolated from triple and quadruple zeta (both by PySCF), and Psi4's DLPNO-CCSD(T) less its local MP2 in triple zeta, with its normal cut-offs, but for a tight one on pairs and looser ones on triples. The bases are jun-cc-pV(n+d)Z for H, B to F and Al to Cl, cc-pwCVnZ for the d block, and aug-cc-pwCVnZ less its highest diffuse shell for the heavier p block, with core potentials from Cu on. The d block's outer cores and the heavier p block's d shells are correlated, and other cores are frozen. On 14 small reactions of ours, the local approximation was 0.014 eV (0.6% of their mean size) from canonical CCSD(T) on average, and at most 0.04 eV (3%), and bound every complex a little too weakly.", "charges_and_bond_orders": "Charges, Wiberg's bond orders (both in intrinsic atomic orbitals) and frontier levels are ωB97M-V's in SMD. Atoms are numbered by their lines in that point's own structure, and angles are in degrees.", "free_energies": "A free energy adds to each method's energy the zero-point and thermal terms of a rigid rotor and harmonic oscillator, with Grimme's free-rotor entropy for soft modes, at 1 mol/L. Each state is the lowest arrangement that was found for it, with no symmetry number or entropy of conformers, so values are for one bond. Changes of conformer and of hydrogen bonds, the moves of protons away from an intermediate's centre or within the reactants' and products' complexes, and a metal's uptake of water are all taken to be fast.", "barriers_and_rates": "The barrier is the largest rise in free energy along the path, from the separate reactants, their complex, or any intermediate that is reached before that rise's top. B3LYP-D4, with estimated thermal terms, judges which minima off the path are so reached. But where such a minimum seemed deep enough to raise the barrier, and its way in lay within about 30 kJ/mol of that top, ωB97M-V at 25 °C settles it for all methods. Every method's barrier is along the path that is lowest by ωB97M-V, which needn't be its own lowest. Rates are Eyring's, with no tunnelling or recrossing. The continuum is that of pure water at 25 °C at every temperature, which is a rough stand-in for a hot or concentrated bath, and its own entropy is counted in the energy. Bringing molecules together costs a gas's entropy here, so a barrier from the separate reactants probably grows too fast with temperature, by roughly 15 kJ/mol in 100 K, and these rates give no reliable activation energy."}, "known_errors": "These calculations missed their check against measurements, in every method. On 31 measured rates of molecules in water, ωB97M-V's barriers are 13 kJ/mol (17%) off on average, which is over a hundredfold in rate. It orders 49 of 53 clearly different pairs of molecules' rates rightly, but its differences are about as far off as the measured ones are large. Against 19 etch rates of Si, Ge and their compounds, each taken as one site's barrier, it's 27 kJ/mol (30%) off, and orders only 16 of 21 clear pairs rightly, so it doesn't predict selectivities. Its 22 activation energies are 30 kJ/mol (51%) too low on average. No molecule tested an oxidation, fluoride's attack on Si, or any bond of Si or Ge but Si–O, and nothing tested HfO₂, ZrO₂, a low-k film or any III–V compound but AlN. For bonds of Ge, ωB97M-V rightly makes SiGe slower than Si in TMAH, but with a barrier 40 kJ/mol (46%) too high. That of Ge in H₂O₂ is 57 (83%) too high, which wrongly makes it slower than Si there, though it really etches far faster. In our own tests, three new searches in place of the one, with an earlier and less thorough way of following them up, moved 102 barriers by 4 kJ/mol (6%) on average, 13 of them by over 10, and by at most 26. Converging and vibrating the structures again in a triple-zeta basis on every atom moved 21 smaller cases' barriers by 1.2 kJ/mol (1.4%) on average, and by at most 4. The forces leave out the grid's response. Adding it, on a finer grid, moved 34 structures' free energies by 0.3 kJ/mol on average (0.4% of a typical barrier), and by at most 3.", "separate_reactants": {"about": "The zero of every level is the cluster alone at 1 mol/L, and the etchant together with its waters at 1 mol/L, each in the continuum. The etchant's waters are arranged as in a further search, for forms with fewer hydrogen bonds, whose softer vibrations lower the free energy. ", "cluster": {"centre": "Ge2", "centre's_charge": 1.05, "centre's_neighbours": [{"atoms": "Ge2–Ge4", "group": "GeH₃, which leaves", "length_ang": 2.439, "bond_order": 0.94, "charge": 0.25}, {"atoms": "Ge2–O1", "group": "OH", "length_ang": 1.823, "bond_order": 0.74, "charge": -0.89, "hydrogen_bonds_accepted": 0, "angle_from_the_leaving_atom": 111}, {"atoms": "Ge2–O3", "group": "OH", "length_ang": 1.823, "bond_order": 0.74, "charge": -0.89, "hydrogen_bonds_accepted": 0, "angle_from_the_leaving_atom": 111}, {"atoms": "Ge2–H6", "group": "H", "length_ang": 1.534, "bond_order": 0.93, "charge": -0.1, "angle_from_the_leaving_atom": 121}], "highest_filled_eV": -9.793, "lowest_empty_eV": 1.009}, "etchant_with_its_waters": {"molecules": "H₂NO⁻ + 3 H₂O", "highest_filled_eV": -8.154, "imaginary_modes_counted_as_real_per_cm": ["20i"]}}, "mechanism": "associative: the centre takes a new group, and the bond breaks afterwards", "lowest_path_found": [{"point": "the reactants' complex", "molecules": "Ge₂H₅O₂⁻ + H₃NO + 3 H₂O", "free_energy_at_25_C_kJ_per_mol": {"ωB97M-V": 10.8, "PBE0-D3(BJ)": 4.7, "r²SCAN-D4": 2.0, "LC-ωPBE-D3(BJ)": 11.2, "ωB97M-V in C-PCM": -1.4}, "energy_without_thermal_terms_by_ωB97M-V_kJ_per_mol": -63.8, "centre": "Ge2", "centre's_charge": 1.01, "centre's_neighbours": [{"atoms": "Ge2–Ge4", "group": "GeH₃, which leaves", "length_ang": 2.443, "bond_order": 0.92, "charge": 0.21}, {"atoms": "Ge2–O1", "group": "O", "length_ang": 1.767, "bond_order": 0.9, "charge": -0.97, "hydrogen_bonds_accepted": 3, "angle_from_the_leaving_atom": 110}, {"atoms": "Ge2–O3", "group": "OH", "length_ang": 1.84, "bond_order": 0.7, "charge": -0.89, "hydrogen_bonds_accepted": 1, "angle_from_the_leaving_atom": 108}, {"atoms": "Ge2–H11", "group": "H", "length_ang": 1.548, "bond_order": 0.9, "charge": -0.12, "angle_from_the_leaving_atom": 116}]}, {"point": "held point 1", "what": "No lower saddle was found for this part, in which Ge2–O5 forms. In its place this is the structure relaxed with Ge2–O5 held apart, from which DFT falls to the bonded side when it's let go.", "force_left_on_that_bond_eV_per_ang": 0.04, "free_energy_at_25_C_kJ_per_mol": {"ωB97M-V": 30.0, "PBE0-D3(BJ)": 24.9, "r²SCAN-D4": 22.1, "LC-ωPBE-D3(BJ)": 29.9, "ωB97M-V in C-PCM": 28.8}, "energy_without_thermal_terms_by_ωB97M-V_kJ_per_mol": -40.6, "centre": "Ge2", "centre's_charge": 1.04, "centre's_neighbours": [{"atoms": "Ge2–Ge4", "group": "GeH₃, which leaves", "length_ang": 2.443, "bond_order": 0.93, "charge": 0.23}, {"atoms": "Ge2–O1", "group": "OH", "length_ang": 1.807, "bond_order": 0.76, "charge": -0.9, "hydrogen_bonds_accepted": 1, "angle_from_the_leaving_atom": 111}, {"atoms": "Ge2–O3", "group": "OH", "length_ang": 1.824, "bond_order": 0.74, "charge": -0.89, "hydrogen_bonds_accepted": 0, "angle_from_the_leaving_atom": 111}, {"atoms": "Ge2–O5", "group": "O(N)", "length_ang": 3.459, "bond_order": 0, "charge": -0.7, "hydrogen_bonds_accepted": 2, "angle_from_the_leaving_atom": 74}, {"atoms": "Ge2–H11", "group": "H", "length_ang": 1.541, "bond_order": 0.9, "charge": -0.12, "angle_from_the_leaving_atom": 119}]}, {"point": "intermediate 1", "what": "an adduct", "molecules": "Ge₂H₈NO₃⁻ + 3 H₂O", "free_energy_at_25_C_kJ_per_mol": {"ωB97M-V": 13.9, "PBE0-D3(BJ)": 16.9, "r²SCAN-D4": 11.1, "LC-ωPBE-D3(BJ)": 20.1, "ωB97M-V in C-PCM": 8.0}, "energy_without_thermal_terms_by_ωB97M-V_kJ_per_mol": -61.8, "centre": "Ge2", "centre's_charge": 1.03, "centre's_neighbours": [{"atoms": "Ge2–Ge4", "group": "GeH₃, which leaves", "length_ang": 2.439, "bond_order": 0.92, "charge": 0.21}, {"atoms": "Ge2–O1", "group": "OH", "length_ang": 1.842, "bond_order": 0.69, "charge": -0.88, "hydrogen_bonds_accepted": 1, "angle_from_the_leaving_atom": 114}, {"atoms": "Ge2–O3", "group": "OH", "length_ang": 1.908, "bond_order": 0.59, "charge": -0.95, "hydrogen_bonds_accepted": 0, "angle_from_the_leaving_atom": 100}, {"atoms": "Ge2–O5", "group": "O(N)", "length_ang": 2.172, "bond_order": 0.33, "charge": -0.6, "hydrogen_bonds_accepted": 2, "angle_from_the_leaving_atom": 88}, {"atoms": "Ge2–H11", "group": "H", "length_ang": 1.541, "bond_order": 0.88, "charge": -0.14, "angle_from_the_leaving_atom": 124}]}, {"point": "saddle 1", "what": "Between the two ends of its descents, Ge2–Ge4 breaks.", "unstable_mode_per_cm": "96i", "that_mode_mostly_changes": ["Ge2–Ge4"], "free_energy_at_25_C_kJ_per_mol": {"ωB97M-V": 73.9, "PBE0-D3(BJ)": 77.7, "r²SCAN-D4": 71.8, "LC-ωPBE-D3(BJ)": 94.1, "ωB97M-V in C-PCM": 53.8}, "energy_without_thermal_terms_by_ωB97M-V_kJ_per_mol": -0.4, "centre": "Ge2", "centre's_charge": 1.39, "centre's_neighbours": [{"atoms": "Ge2–Ge4", "group": "GeH₃, which leaves", "length_ang": 3.197, "bond_order": 0.24, "charge": -0.35}, {"atoms": "Ge2–O1", "group": "OH", "length_ang": 1.815, "bond_order": 0.71, "charge": -0.84, "hydrogen_bonds_accepted": 1, "angle_from_the_leaving_atom": 80}, {"atoms": "Ge2–O3", "group": "OH", "length_ang": 1.788, "bond_order": 0.78, "charge": -0.9, "hydrogen_bonds_accepted": 0, "angle_from_the_leaving_atom": 82}, {"atoms": "Ge2–O5", "group": "O(N)", "length_ang": 1.846, "bond_order": 0.65, "charge": -0.64, "hydrogen_bonds_accepted": 0, "angle_from_the_leaving_atom": 177}, {"atoms": "Ge2–H11", "group": "H", "length_ang": 1.524, "bond_order": 0.88, "charge": -0.09, "angle_from_the_leaving_atom": 82}]}, {"point": "intermediate 2", "what": "an intermediate with the bond broken and a new group on the centre", "molecules": "GeH₅NO₃ + GeH₃⁻ + 3 H₂O", "free_energy_at_25_C_kJ_per_mol": {"ωB97M-V": 54.8, "PBE0-D3(BJ)": 56.8, "r²SCAN-D4": 51.6, "LC-ωPBE-D3(BJ)": 74.6, "ωB97M-V in C-PCM": 37.3}, "energy_without_thermal_terms_by_ωB97M-V_kJ_per_mol": -17.1, "centre": "Ge2", "centre's_charge": 1.48, "centre's_neighbours": [{"atoms": "Ge2–Ge4", "group": "GeH₃, which leaves", "length_ang": 4.429, "bond_order": 0, "charge": -0.39}, {"atoms": "Ge2–O1", "group": "OH", "length_ang": 1.789, "bond_order": 0.76, "charge": -0.85, "hydrogen_bonds_accepted": 1, "angle_from_the_leaving_atom": 42}, {"atoms": "Ge2–O3", "group": "OH", "length_ang": 1.776, "bond_order": 0.81, "charge": -0.9, "hydrogen_bonds_accepted": 0, "angle_from_the_leaving_atom": 118}, {"atoms": "Ge2–O5", "group": "O(N)", "length_ang": 1.818, "bond_order": 0.7, "charge": -0.62, "hydrogen_bonds_accepted": 0, "angle_from_the_leaving_atom": 69}, {"atoms": "Ge2–H11", "group": "H", "length_ang": 1.523, "bond_order": 0.9, "charge": -0.09, "angle_from_the_leaving_atom": 130}]}, {"point": "saddle 2", "what": "Between the two ends of its descents, H10 moves from O1 to Ge4.", "unstable_mode_per_cm": "1384i", "that_mode_mostly_changes": ["O1–H10", "Ge4–H10"], "free_energy_at_25_C_kJ_per_mol": {"ωB97M-V": 77.7, "PBE0-D3(BJ)": 73.2, "r²SCAN-D4": 60.5, "LC-ωPBE-D3(BJ)": 88.2, "ωB97M-V in C-PCM": 60.5}, "energy_without_thermal_terms_by_ωB97M-V_kJ_per_mol": 14.2, "centre": "Ge2", "centre's_charge": 1.44, "centre's_neighbours": [{"atoms": "Ge2–Ge4", "group": "GeH₄, which leaves", "length_ang": 4.267, "bond_order": 0, "charge": -0.07}, {"atoms": "Ge2–O1", "group": "O", "length_ang": 1.752, "bond_order": 0.9, "charge": -0.95, "hydrogen_bonds_accepted": 2, "angle_from_the_leaving_atom": 38}, {"atoms": "Ge2–O3", "group": "OH", "length_ang": 1.795, "bond_order": 0.77, "charge": -0.91, "hydrogen_bonds_accepted": 0, "angle_from_the_leaving_atom": 121}, {"atoms": "Ge2–O5", "group": "O(N)", "length_ang": 1.836, "bond_order": 0.66, "charge": -0.64, "hydrogen_bonds_accepted": 0, "angle_from_the_leaving_atom": 72}, {"atoms": "Ge2–H11", "group": "H", "length_ang": 1.531, "bond_order": 0.88, "charge": -0.12, "angle_from_the_leaving_atom": 130}], "other_changing_bonds": [{"atoms": "O1–H10", "length_ang": 1.292, "bond_order": 0.34}, {"atoms": "Ge4–H10", "length_ang": 1.798, "bond_order": 0.6}]}, {"point": "the products' complex", "molecules": "GeH₄NO₃⁻ + GeH₄ + 3 H₂O", "free_energy_at_25_C_kJ_per_mol": {"ωB97M-V": 7.2, "PBE0-D3(BJ)": 17.3, "r²SCAN-D4": 5.5, "LC-ωPBE-D3(BJ)": 12.5, "ωB97M-V in C-PCM": 5.1}, "energy_without_thermal_terms_by_ωB97M-V_kJ_per_mol": -61.7, "centre": "Ge2", "centre's_charge": 1.42, "centre's_neighbours": [{"atoms": "Ge2–Ge4", "group": "GeH₄, which leaves", "length_ang": 5.164, "bond_order": 0, "charge": 0.38}, {"atoms": "Ge2–O1", "group": "O", "length_ang": 1.728, "bond_order": 1.0, "charge": -1.03, "hydrogen_bonds_accepted": 2}, {"atoms": "Ge2–O3", "group": "OH", "length_ang": 1.811, "bond_order": 0.74, "charge": -0.91, "hydrogen_bonds_accepted": 0}, {"atoms": "Ge2–O5", "group": "O(N)", "length_ang": 1.848, "bond_order": 0.64, "charge": -0.65, "hydrogen_bonds_accepted": 0}, {"atoms": "Ge2–H11", "group": "H", "length_ang": 1.532, "bond_order": 0.88, "charge": -0.12}]}], "barrier": {"at_25_C_kJ_per_mol": {"ωB97M-V": 77.7, "PBE0-D3(BJ)": 77.7, "r²SCAN-D4": 71.8, "LC-ωPBE-D3(BJ)": 94.1, "ωB97M-V in C-PCM": 61.9}, "range_over_the_methods_kJ_per_mol": 32.2, "that_range_as_percent_of_ωB97M-V's_barrier": 41, "by_ωB97M-V_it_runs": "from the separate reactants to saddle 2", "its_parts_by_ωB97M-V_kJ_per_mol": {"energy_in_a_vacuum": -97.0, "the_continuum": 111.2, "zero_point_energy": 1.8, "thermal_enthalpy": -5.2, "minus_T_times_entropy": 66.8}, "the_same_rise_by_the_structures'_B3LYP-D4_kJ_per_mol": 82.0}, "rates": [{"celsius": 25, "barrier_by_ωB97M-V_kJ_per_mol": 77.7, "log10_of_the_rate_per_second_with_1_mol_per_L_of_etchant": {"ωB97M-V": -0.8, "PBE0-D3(BJ)": -0.8, "r²SCAN-D4": 0.2, "LC-ωPBE-D3(BJ)": -3.7, "ωB97M-V in C-PCM": 2.0}, "log10_of_the_dilute_rate_constant_from_the_separate_reactants_by_ωB97M-V_L_per_mol_s": -0.8}, {"celsius": 80, "barrier_by_ωB97M-V_kJ_per_mol": 89.7, "log10_of_the_rate_per_second_with_1_mol_per_L_of_etchant": {"ωB97M-V": -0.4, "PBE0-D3(BJ)": -0.3, "r²SCAN-D4": 0.5, "LC-ωPBE-D3(BJ)": -2.8, "ωB97M-V in C-PCM": 2.1}}], "net_reaction": {"about": "That bond's reaction with the neutral reagent, between separate molecules in the continuum with no explicit water, each at 1 mol/L but for water, which is pure. Against eight measured equilibria, ωB97M-V's net reactions are 28 kJ/mol (109%) too favourable for the four in which HF replaces a borate's OH, and 6 (47%) off on average for the rest.", "smiles": "NO + [OH][GeH]([OH])[GeH3] >> N[O][GeH]([OH])[OH] + [GeH4]", "free_energy_at_25_C_kJ_per_mol": {"ωB97M-V": -9.8, "PBE0-D3(BJ)": 2.5, "r²SCAN-D4": -10.5, "LC-ωPBE-D3(BJ)": -5.8, "CCSD(T)": -8.1, "ωB97M-V in C-PCM": -14.5}, "energy_without_thermal_terms_by_ωB97M-V_kJ_per_mol": -3.0}, "starts_in_the_search": 8774, "series": ["Ge–GeH₃, with H or OH on the centre, in which what changes is the number of OH groups on the centre", "GeH(OH)₂–GeH₃ with each etchant"], "structures_ang": {"the separate cluster": ["O -1.047 -1.792 -0.688", "Ge -0.960 -0.060 -0.128", "O -1.459 -0.061 1.626", "Ge 1.295 0.834 -0.391", "H -0.234 -2.281 -0.481", "H -2.161 0.590 -0.828", "H -0.713 -0.266 2.212", "H 1.329 2.286 0.114", "H 2.259 -0.032 0.440", "H 1.692 0.783 -1.876"], "the reactants' complex": ["O 0.068 0.979 -0.496", "Ge -0.720 0.586 1.035", "O -1.302 -1.151 0.864", "Ge 0.889 0.681 2.872", "O 1.321 -1.132 -1.390", "N 0.796 -2.217 -0.625", "O -1.588 1.041 -2.515", "O 2.333 2.311 -0.237", "O -3.049 -1.047 -1.319", "H 0.837 -0.309 -1.045", "H -2.035 1.375 1.242", "H -0.570 -1.652 0.403", "H 0.324 0.032 4.153", "H 1.280 2.137 3.200", "H 2.169 -0.081 2.466", "H 0.495 -2.924 -1.303", "H 1.588 -2.629 -0.123", "H -1.081 0.739 -3.282", "H -0.925 1.043 -1.745", "H 2.792 1.883 0.500", "H 1.465 1.806 -0.321", "H -2.595 -0.333 -1.821", "H -2.491 -1.140 -0.512"], "held point 1": ["O 0.518 -1.808 0.167", "Ge 1.604 -0.615 -0.645", "O 3.009 -1.632 -1.211", "Ge 0.470 0.453 -2.527", "O -1.265 0.805 0.664", "N -1.760 -0.517 0.456", "O 0.112 0.937 2.830", "O 0.963 -1.716 2.910", "O -2.429 2.505 -0.893", "H -0.429 -1.401 0.278", "H 2.269 0.276 0.421", "H 2.792 -2.135 -2.011", "H 1.233 0.135 -3.828", "H -0.965 -0.092 -2.638", "H 0.426 1.979 -2.330", "H -2.336 -0.502 -0.393", "H -2.410 -0.740 1.219", "H 0.896 1.462 2.612", "H -0.423 0.880 1.953", "H 0.869 -1.878 1.943", "H 0.687 -0.773 2.988", "H -1.963 1.832 -0.282", "H -1.869 2.544 -1.682"], "intermediate 1": ["O 0.538 -1.946 0.158", "Ge 1.100 -0.336 -0.538", "O 2.802 -1.031 -1.048", "Ge 0.166 0.201 -2.727", "O -0.728 0.423 0.354", "N -1.771 -0.557 0.345", "O -0.155 0.763 2.918", "O 1.120 -1.759 2.890", "O -1.548 2.767 -0.557", "H -0.437 -1.820 0.286", "H 1.750 0.695 0.405", "H 2.712 -1.714 -1.730", "H -1.335 -0.155 -2.786", "H 0.299 1.712 -3.017", "H 0.886 -0.563 -3.862", "H -2.392 -0.332 -0.440", "H -2.326 -0.405 1.193", "H 0.475 1.495 2.988", "H -0.355 0.686 1.936", "H 0.978 -1.924 1.929", "H 0.719 -0.870 3.016", "H -1.228 1.874 -0.228", "H -1.272 2.796 -1.485"], "saddle 1": ["O 1.053 -0.675 -0.553", "Ge 0.595 0.993 -1.105", "O -1.008 1.587 -0.581", "Ge -1.213 -0.776 -3.060", "O 1.722 1.947 0.004", "N 1.448 1.825 1.407", "O 1.396 -2.085 1.778", "O -2.331 -0.330 0.844", "O -0.304 -0.015 2.621", "H 0.550 -1.275 -1.137", "H 1.110 1.535 -2.433", "H -1.545 0.882 -0.137", "H -1.027 -1.909 -4.171", "H -2.663 -1.247 -2.587", "H -1.729 0.352 -4.063", "H 1.247 2.779 1.727", "H 2.348 1.580 1.832", "H 1.362 -1.570 0.936", "H 2.305 -1.984 2.098", "H -1.617 -0.295 1.536", "H -2.187 -1.165 0.373", "H 0.246 0.670 2.150", "H 0.242 -0.825 2.521"], "intermediate 2": ["O -0.085 -1.414 -1.056", "Ge -1.433 -0.427 -1.696", "O -2.701 -0.302 -0.458", "Ge 2.781 0.142 -0.456", "O -0.827 1.229 -2.137", "N -0.370 2.042 -1.045", "O -0.437 -2.878 1.231", "O -1.783 -0.594 2.075", "O 0.045 1.392 1.642", "H 0.793 -0.927 -0.948", "H -2.007 -0.973 -2.996", "H -2.372 -0.395 0.479", "H 3.047 1.581 -1.106", "H 2.791 0.694 1.054", "H 4.321 -0.288 -0.440", "H -0.947 2.888 -1.087", "H 0.576 2.331 -1.315", "H 0.439 -3.011 1.622", "H -0.267 -2.399 0.381", "H -1.083 0.104 2.015", "H -1.299 -1.438 1.926", "H -0.152 1.558 0.679", "H 0.968 1.083 1.637"], "saddle 2": ["O 0.013 -1.328 -1.004", "Ge -1.351 -0.457 -1.675", "O -2.704 -0.335 -0.504", "Ge 2.696 0.092 -0.438", "O -0.860 1.257 -2.114", "N -0.393 2.063 -1.023", "O -0.313 -2.787 1.195", "O -1.835 -0.649 2.090", "O -0.087 1.427 1.673", "H 1.131 -0.712 -0.804", "H -1.910 -0.963 -3.007", "H -2.413 -0.442 0.439", "H 3.019 1.406 -1.241", "H 2.862 0.622 1.038", "H 4.049 -0.692 -0.610", "H -0.982 2.902 -1.043", "H 0.543 2.373 -1.303", "H 0.564 -2.851 1.602", "H -0.169 -2.267 0.349", "H -1.185 0.094 2.031", "H -1.295 -1.454 1.908", "H -0.215 1.577 0.693", "H 0.833 1.127 1.750"], "the products' complex": ["O -0.005 -1.360 -1.089", "Ge -1.574 -0.812 -1.566", "O -2.867 -1.446 -0.468", "Ge 2.349 1.293 1.051", "O -1.681 1.029 -1.449", "N -1.429 1.540 -0.128", "O 2.076 -0.536 -2.473", "O 0.361 -2.017 1.401", "O -1.796 -0.346 1.958", "H 2.880 -0.147 0.942", "H -2.038 -1.075 -3.002", "H -2.648 -1.220 0.463", "H 1.211 1.345 2.083", "H 3.490 2.226 1.494", "H 1.819 1.751 -0.319", "H -2.107 2.299 -0.014", "H -0.510 1.992 -0.175", "H 2.364 0.274 -2.029", "H 1.270 -0.837 -1.946", "H 1.215 -1.636 1.654", "H 0.243 -1.768 0.423", "H -1.622 0.376 1.298", "H -1.001 -0.925 1.891"]}, "run_times": ["search by a learned potential (OrbMol-v2) plus a model of solvation, 2 runs (13 to 23 atoms): 217 to 1,026 s each on 16 vCPUs (AMD EPYC).", "convergence of saddles, with the descents to their ends, by B3LYP-D4 in C-PCM water, in PySCF, 3 runs (23 atoms): 674 to 768 s each on 8 vCPUs (AMD EPYC).", "relaxation of the lowest candidates by B3LYP-D4 in C-PCM water, in PySCF, 5 runs (23 atoms): 56 to 446 s each on 8 vCPUs (AMD EPYC, Intel Xeon).", "vibrations by B3LYP-D4 in C-PCM water, in PySCF, 7 runs (23 atoms): 610 to 1,122 s each on 16 vCPUs (AMD EPYC, Intel Xeon).", "search by a learned potential (OrbMol-v2) plus a model of solvation, 4 runs (5 to 10 atoms): 15 to 240 s each on 4 vCPUs (AMD EPYC).", "relaxation of the lowest candidates by B3LYP-D4 in C-PCM water, in PySCF, 5 runs (5 to 13 atoms): 22 to 159 s each on 4 vCPUs (AMD EPYC).", "vibrations by B3LYP-D4 in C-PCM water, in PySCF, 5 runs (5 to 13 atoms): 15 to 183 s each on 4 vCPUs (AMD EPYC).", "def2-TZVPD single points in PySCF, in four functionals in SMD water, and in ωB97M-V also in C-PCM and a vacuum, 12 runs (5 to 23 atoms): 25 to 964 s each on 4 vCPUs (AMD EPYC, Intel Xeon)."]}